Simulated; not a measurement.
{"formula": "MgSiAs2", "space_group": "I-42d", "property": "point defect", "of": {"defect": "P on Si's site"}, "method": {"name": "r²SCAN supercell at one k-point, searched from several starting structures in PBEsol, corrected for its size, and set against HSE06's band edges", "program": "VASP 6.6.1, with our DFT code for the band edges and the permittivity, and pydefect 0.10.1 for the correction", "known_error": "Twenty donors' levels were 0.15 eV from measured ones on average, but the seven deeper than 0.1 eV were 0.4 off and the worst 1.4; formation energies were 0.5 eV off for Schottky and Frenkel pairs, nearly all in halides, and a like calculation of neutral oxygen vacancies was 0.8 eV off."}, "notes": ["Charges from +1 to −3 were calculated, in a supercell of 48 atoms whose images lie 10.8 Å apart. There, at one k-point, VASP relaxed 18 defect structures with PBEsol, and then, with r²SCAN, the best at each charge that the defect held. A relaxation stops, often at its first step in the second functional, once it is predicted to gain under 4 meV more in the first or 8 meV in the second, and that gain is counted. One that runs out of steps may have up to 50 meV left. The size correction (after Kumagai and Oba) uses a static permittivity of 10.7 to 11.0 by axis.", "Only the nearest neighbours are listed, so longer bonds may be left out.", "The remaining notes are on the crystal's structure and ground state.", "The gap in r²SCAN is typically 20 to 30% too narrow, by our tests."], "caution": "Some of these results are doubtful; see the notes after them.", "values": {"host_band_gap_eV": 1.81, "stable_charges": [1, -1], "further_charges_may_be_stable": true, "transition_levels": [{"charges": "+1/-1", "above_valence_band_eV": 1.44, "below_conduction_band_eV": 0.37}], "formation_energy_with_fermi_level_at_valence_band_top_eV": {"+1": 0.25, "0": 1.7, "-1": 3.13, "-2": 5.37, "-3": 7.49}, "formation_energy_with_fermi_level_in_mid_gap_eV": 1.16, "growth_for_these_energies": {"favours_the_defect": "most", "chemical_potentials_from_elements_at_0_K_eV": {"P": -0.27, "Si": -0.28}, "in_equilibrium_with": ["solid Mg₃As₂ from the Materials Project", "solid MgAs₄ from the Materials Project", "solid MgSiP₂ from the Materials Project"]}, "capture_of_a_carrier": {"charge_before": -1, "captures": "hole", "zero_phonon_line_eV": 1.43, "relaxation_energy_eV": 1.06, "mean_phonon_energy_meV": 11, "huang_rhys_factor": 94.6, "classical_barrier_to_nonradiative_capture_eV": 0.03, "emission_peak_if_radiative_eV": null, "emission_width_at_300_K_eV": null}}, "structure": {"cell": {"a": 5.917, "c": 10.686}, "sites": [["Mg", "4a", 0, 0, 0], ["Si", "4b", 0, 0, 0.5], ["As", "8d", 0.2865, 0.25, 0.125]], "relaxed_in": "r²SCAN", "starting_structure": "a calculated one from the Materials Project"}, "ground_state": {"method": "r²SCAN", "program": "our DFT code", "energy_above_hull_meV_per_atom": 0, "magnetic_order": "none"}, "notes_on_the_results": {"notes": ["Aligned by the mean electrostatic potential, HSE06's valence-band top lies 0.22 eV below r²SCAN's, and its conduction-band bottom 0.07 eV above r²SCAN's, whose gap is 1.52 eV with the supercell's settings. Unless it is said below, a deep level stays put while those edges move, so its depth changes by that edge's shift.", "The level (+1/−1) takes more than one electron at once, but there the charge 0 lies 0.01 eV higher, so near that a negative U isn't shown.", "At a charge of +1, it has 4 As at 2.34 Å, where Si had 4 As at 2.36 Å. At a charge of −1, it has 3 As at 2.34 Å, where Si had 4 As at 2.36 Å, and lies 1.4 Å off the site.", "At a charge of −3 it or the atoms near it can rearrange, but the best such structure that was found misses being stable by 0.75 eV where it comes nearest: it has 2 As at 2.29 to 2.32 Å and 2 Mg at 2.59 to 2.72 Å, where Si had 4 As at 2.36 Å, and lies 1.5 Å off the site, and one Mg atom has moved 1.9 Å towards the defect's site.", "At a charge of −1 the defect can capture a hole from the valence-band top, which frees 1.43 eV. The atoms then move, by 9.3 amu^½ Å in mass-weighted distance, and give 1.06 eV to phonons, so the emission peaks at 0.37 eV. Of that relaxation, 0.04 eV is the correction for the cell's size, mostly for the ions' polarisation beyond it. The motion and its forces are only those within the cell. By the forces that set off that motion, the phonons' mean energy is 11 meV, and so the Huang–Rhys factor is 95. That makes the band 0.26 eV wide at half its height in the cold, and 0.56 eV at 300 K. The two states' parabolas cross 0.03 eV up, which is the classical barrier to capture without light. Any error in HSE06's gap passes into these energies. This capture is at the level (0/−1), 1.43 eV above the valence-band top and 0.37 eV below the conduction-band bottom. That isn't among the levels above, since the state at a charge of 0 misses being stable by 0.01 eV where it comes nearest. In that state, with one unpaired electron and 70% of the atoms' spin on one P and three As, it has 4 As at 2.39 to 2.42 Å, where Si had 4 As at 2.36 Å. Stiff modes rule the phonons' mean energy, so the Huang–Rhys factor is a lower bound. By these energies so much of what the capture frees goes to phonons that it would hardly give light, so its peak and width are only for information. In our tests in GaN, this method's emission peaks were 0.15 to 0.9 eV too low.", "These further numbers aren't settled. At a charge of 0 the search for a trapped electron found one that is bound by 0.51 eV, but only 21% of it lies on its leading atom. The distortion that traps the electron costs 0.22 eV, so that its light would peak at 1.07 eV."]}, "run_times": {"this_property": ["Our DFT code, r²SCAN single point (8 atoms, 75 k-points): 7 s on 4 vCPUs (Intel Xeon).", "Our DFT code, HSE06 single point with band energies (8 atoms, 75 k-points, bands at 3 k-points): 53 s on 16 vCPUs (Intel Xeon).", "Our DFT code, r²SCAN single point with band energies (8 atoms, 5×5×5 k-mesh, bands at 4 k-points): 11 s on 4 vCPUs (Intel Xeon).", "Our DFT code, r²SCAN DFPT Γ-point phonons, permittivity and Born charges with their ground state (8 atoms, 75 k-points, 144-point k-mesh for the field's response in a reduced basis): 3.8 min on 16 vCPUs (Intel Xeon).", "pydefect, finite-size charge corrections, 26 runs: 2 to 4 s each on 4 vCPUs, summing to 69 s.", "Its runs, timed or not, include those on the perfect crystal, and any on an element, but not those behind its hull of competing phases."]}}